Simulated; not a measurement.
{"formula": "Mg2Ga2Te5", "space_group": "P-3m1", "property": "Bader charges", "method": {"name": "r²SCAN+rVV10, with Bader's analysis of the density", "program": "our DFT code", "known_error": "In our tests on over 100 crystals, our DFT code's and VASP's mean charges of an element differed by 0.01 e in the median, and by about 0.3 e at most, in perchlorates, where our DFT code's match a calculation with all the electrons."}, "notes": ["Sites are numbered by element in the order of the structure's list, and are given only where an element's atoms differ by 0.05 e or more.", "A Bader charge is not an oxidation state: in a salt it's usually smaller, and in an alloy it also counts how the atoms share the space.", "Our own script averages the atoms' charges, and gives any maximum of the density on a bond between two like atoms of a non-metal or metalloid to those atoms.", "The values leave out spin–orbit coupling.", "The remaining notes are on the crystal's structure and ground state.", "The ground state's two gaps alone don't show whether spin–orbit coupling has inverted the bands.", "With spin–orbit coupling a gap in r²SCAN+rVV10 is usually too narrow, unless the bands are inverted, so it needn't be nearer the real one than the gap without."], "caution": "The crystal's structure or ground state is in some doubt; see the notes after the results.", "structure": {"cell": {"a": 4.216, "c": 17.342}, "sites": [["Mg", "2d", "1/3", "2/3", 0.1], ["Ga", "2d", "1/3", "2/3", 0.6683], ["Te", "1a", 0, 0, 0], ["Te", "2d", "1/3", "2/3", 0.3998], ["Te", "2d", "1/3", "2/3", 0.814]], "relaxed_in": "r²SCAN+rVV10", "starting_structure": "a calculated one, made by putting other elements into a structure from the Materials Project or the Crystallography Open Database and relaxing it with the learned potential PET-OMat"}, "values": {"mean_charges_e": {"Mg": 1.64, "Ga": 0.7, "Te": -0.94}, "charges_of_unlike_sites_e": {"Te1": -1.58, "Te2": -0.48, "Te3": -1.08}, "mean_basin_volumes_Å3": {"Mg": 6.5, "Ga": 18.5, "Te": 43.4}}, "ground_state": {"method": "r²SCAN+rVV10", "program": "our DFT code", "energy_above_hull_meV_per_atom": 26, "magnetic_order": "none"}, "notes_on_the_results": {"notes": ["The remaining notes are on the crystal's structure and ground state.", "In r²SCAN+rVV10, a gap as narrow as this crystal's is often half the real one, or less."]}, "run_times": {"this_property": ["Our DFT code, r²SCAN+rVV10 single point with Bader charges (9 atoms, 225 k-points): 24 s on 4 vCPUs (AMD EPYC)."]}}